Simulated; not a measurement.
{"formula": "SrPdP2O7", "space_group": "Imma", "property": "Bader charges", "method": {"name": "r²SCAN, with Bader's analysis of the density", "program": "our DFT code", "known_error": "In our tests on over 100 crystals, our DFT code's and VASP's mean charges of an element differed by 0.01 e in the median, and by about 0.3 e at most, in perchlorates, where our DFT code's match a calculation with all the electrons."}, "notes": ["Sites are numbered by element in the order of the structure's list, and are given only where an element's atoms differ by 0.05 e or more.", "A Bader charge is not an oxidation state: in a salt it's usually smaller, and in an alloy it also counts how the atoms share the space.", "Our own script averages the atoms' charges, and gives any maximum of the density on a bond between two like atoms of a non-metal or metalloid to those atoms."], "caution": "The crystal's structure or ground state is in some doubt; see the notes after the results.", "structure": {"cell": {"a": 5.973, "b": 13.434, "c": 7.449}, "sites": [["Sr", "4a", 0, 0, 0], ["Pd", "4c", 0.25, 0.25, 0.25], ["P", "8h", 0, 0.1437, 0.553], ["O", "4e", 0, 0.25, 0.6533], ["O", "8h", 0, 0.0629, 0.6891], ["O", "16j", 0.2147, 0.1416, 0.4372]], "relaxed_in": "r²SCAN", "starting_structure": "a calculated one from the Materials Project"}, "values": {"mean_charges_e": {"Sr": 1.74, "Pd": 0.95, "P": 3.86, "O": -1.49}, "charges_of_unlike_sites_e": {"O1": -1.6, "O2": -1.55, "O3": -1.43}, "mean_basin_volumes_Å3": {"Sr": 17.7, "Pd": 15.9, "P": 2.8, "O": 15.7}}, "ground_state": {"method": "r²SCAN", "program": "our DFT code", "energy_above_hull_meV_per_atom": 0, "magnetic_order": "none"}, "notes_on_the_results": {"notes": ["The remaining notes are on the crystal's structure and ground state.", "The crystal's relaxation began in space group Pnma with 44 atoms in the primitive cell, and ended within 0.03 Å of the higher symmetry of space group Imma.", "In our tests on compounds of Rh, Ir, Pd, Pt or Au with oxygen or a halogen, so narrow a gap in r²SCAN was typically 45 to 65% narrower than HSE06's, which may itself be too wide."]}, "run_times": {"this_property": ["Our DFT code, r²SCAN single point with Bader charges (22 atoms, 135 k-points): 39 s on 4 vCPUs (AMD EPYC)."]}}